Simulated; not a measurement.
{"formula": "Mg5CdS6", "space_group": "C2/m", "property": "point defect", "of": {"defect": "N on S's site", "site": ["S", "8j", 0.2448, 0.1704, 0.2466]}, "method": {"name": "HSE06 supercell at one k-point, with the atoms held where r²SCAN left them after a search in PBEsol, and corrected for its size", "program": "VASP 6.6.1, with our DFT code for the band gap and the permittivities, and pydefect 0.10.1 for the correction", "known_error": "Only two deep acceptors' levels were checked, which were 0.06 and 0.13 eV deeper than measured; it binds localised holes less deeply than our study in r²SCAN, by up to 2 eV in the widest gaps."}, "notes": ["Only the nearest neighbours are listed, so longer bonds may be left out.", "The remaining notes are on the crystal's structure and ground state.", "The gap in r²SCAN is typically 20 to 30% too narrow, by our tests."], "caution": "Some of these results are doubtful; see the notes after them.", "structure": {"cell": {"a": 6.436, "b": 11.143, "c": 6.434, "beta": 109.52}, "sites": [["Mg", "2a", 0, 0, 0], ["Mg", "4g", 0, 0.3349, 0], ["Mg", "4h", 0, 0.1674, 0.5], ["Cd", "2d", 0, 0.5, 0.5], ["S", "4i", 0.244, 0, 0.7561], ["S", "8j", 0.2448, 0.1704, 0.2466]], "relaxed_in": "r²SCAN", "starting_structure": "a calculated one from the Alexandria database"}, "values": {"host_band_gap_eV": 3.06, "stable_charges": [1, -1], "transition_levels": [{"charges": "+1/-1", "above_valence_band_eV": 0.44, "below_conduction_band_eV": 2.62}]}, "ground_state": {"method": "r²SCAN", "program": "our DFT code", "energy_above_hull_meV_per_atom": 26, "magnetic_order": "none"}, "notes_on_the_results": {"notes": ["Charges from +1 to −1 were calculated, in a supercell of 48 atoms whose images lie 9.8 Å apart. There, at one mean-value k-point, away from Γ, VASP relaxed ten defect structures with PBEsol, and then, with r²SCAN, the best at each charge that the defect held. A relaxation stops, often at its first step in the second functional, once it is predicted to gain under 4 meV more in the first or 8 meV in the second, and that gain is counted. One that runs out of steps may have up to 50 meV left. The size correction (after Kumagai and Oba) uses a static permittivity of 16.6 to 16.9 by axis. Of two sites it is on the one that is lowest at a charge of −1, by 0.02 eV in PBEsol. Its other charges were started only there, and on another site its levels may differ.", "VASP then ran HSE06 on three of the defect's structures and on the perfect cell, with the atoms held. Those are the states that were stable in r²SCAN or might become so, and the hybrid hasn't tested any other charge. The valence-band top is the perfect cell's highest level, moved by r²SCAN's step from its k-point to the true top, and the gap of 3.1 eV is HSE06's by our DFT code.", "As the Fermi level rises through the gap, the defect's charge goes from +1 to −1. (+1/−1) lies 0.44 eV above the valence-band top and 2.62 eV below the conduction-band bottom. It takes more than one electron at once (negative U), and there the charge 0 lies 0.12 eV higher.", "Counting from the valence-band top, the study from r²SCAN's energies, in the same gap, has (+1/0) at 0.30 eV; (0/−1) at 0.48 eV. That study's energy at a charge of 0 isn't plain r²SCAN's, whose self-interaction tends to spread a carrier. The trapped hole's energy is taken from its orbital, as calculated in the same structure without that carrier.", "At a charge of −1, it has 5 Mg at 2.22 Å and 1 Cd at 2.44 Å, where S had 5 Mg at 2.59 to 2.64 Å and 1 Cd at 2.68 Å. At a charge of +1, it has 1 S at 1.89 Å and 4 Mg at 2.15 to 2.26 Å, where S had 5 Mg at 2.59 to 2.64 Å and 1 Cd at 2.68 Å (of which 1 Mg is now 3.80 Å away and 1 Cd is now 3.68 Å away), and lies 1.1 Å off the site.", "With self-interaction taken out, the study in r²SCAN traps a hole 0.48 eV from the valence-band top, at a charge of 0. Methods can differ by half an eV or more on such a carrier, even on one structure.", "HSE06 often makes so wide a gap too narrow, by a few tenths of an eV or, in the widest, by over 2 eV, so levels may lie further from one edge or both than is given, and one just inside the true gap may be missed."]}, "run_times": {"this_property": ["Our DFT code, r²SCAN single point (12 atoms, 36 k-points): 10 s on 4 vCPUs (AMD EPYC).", "Our DFT code, HSE06 single point with band energies (12 atoms, 36 k-points, bands at 3 k-points): 44 s on 16 vCPUs (AMD EPYC).", "Our DFT code, r²SCAN single point with band energies (12 atoms, 100 k-points, bands at 4 k-points): 17 s on 4 vCPUs (AMD EPYC).", "Our DFT code, r²SCAN DFPT Γ-point phonons, permittivity and Born charges with their ground state (12 atoms, 80 k-points, further k-points of its own for the field's response): 46 s on 16 vCPUs (AMD EPYC).", "pydefect, finite-size charge corrections, 18 runs: 2 to 4 s each on 4 vCPUs (AMD EPYC), summing to 44 s.", "Its runs, timed or not, include those on the perfect crystal, and the semilocal search for the defect's structures."]}}